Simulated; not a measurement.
{"guest": "Sb", "face": "Co(0001)", "about": "Sb in place of Co, from the face inwards. That bears on whether it gathers at the face of a growing film of Co, or is buried in it.", "method": "Plane-wave PAW DFT in VASP 6.6.1, with its usual datasets at 450 eV. rev-vdW-DF2 made the structures, from the proposals of the learned potential PET-MAD. RPBE, BEEF-vdW and r²SCAN+rVV10 are single points on those, with all lengths scaled to each one's own lattice. The face is an ideal one, in a small cell with no other defect, and energies are electronic unless they say otherwise. The slab is Co54, 10.0 Å thick with its lowest 18 atoms held, in a cell of 0.48 nm² by 23.5 Å. Its k-mesh is 3×3 for structures and 5×5 for energies, which are extrapolated from a Gaussian smearing of 0.2 eV, and have a dipole correction. The slab is a ferromagnet in every run, and rev-vdW-DF2's nonlocal term has its form for spin. Against rev-vdW-DF2's, lengths are +1.7% in RPBE, +1.2% in BEEF-vdW, -0.2% in r²SCAN+rVV10. The guest is counted from SbH3 less 3/2 H2, in the gas, and the atom that it replaces from ferromagnetic solid Co.", "search": "One Co atom was replaced in each of 3 of its planes. At each site, PET-MAD relaxed 32 starts up to 1.5 Å off the site, and DFT the lowest one or two that stayed within 2.4 Å of it and left the other atoms on theirs. Any structure in which whole planes of the film had slid was set aside, even if lower, since these values are for the unfaulted film. The guest may be lower between the atoms, on top of the face, or where a neighbour has filled the site, none of which is sought here, and nor is any barrier.", "known_errors": ["Our check against measurements, mostly quoted ones, had only lone atoms in pure metals, with no halogen and only two on a lattice site. It added the interstitials' zero-point energies. For the deepest H's energy against the enthalpy of solution in the bulk, in 14 cases (H), rev-vdW-DF2 was off by a mean 0.11 eV (24% of their mean size), and by 21% in the changes between them, which met our mark. The first figure is 42% in RPBE, 52% in BEEF-vdW and 23% in r²SCAN+rVV10. For the face's state against the deepest, beside the enthalpy of segregation, in 15 cases (C, S, Si and H), rev-vdW-DF2 was off by a mean 0.29 eV (23% of their mean size), and by 56% in the changes between them, which missed our mark. The first figure is 25% in RPBE, 25% in BEEF-vdW and 30% in r²SCAN+rVV10. Those on a lattice site were off by 0.70 eV (50%) and 0.75 eV (79%), against measurements that we had marked beforehand as weak.", "In random samples, the differences between a case's states and tops moved by a mean 0.01 eV (1% of their mean size) and at most 0.10 eV, in 174 cases, with two more k-points each way in rev-vdW-DF2. Lone atoms' formation energies then moved by a mean 0.01 eV (1% of their mean size) and at most 0.14 eV, in 171 cases. The Bader charges' grid wasn't tested.", "Our DFT code, a second code with its own datasets, differed on the energies between states and tops by a mean 0.02 eV (1% of their mean size) and at most 0.14 eV, in 122 cases, and in r²SCAN+rVV10 by a mean 0.02 eV (1% of their mean size) and at most 0.15 eV, in 122 cases. It didn't repeat the formation energies.", "On lattice sites, a larger slab moved those differences in rev-vdW-DF2 by a mean 0.11 eV (13% of their mean size) and at most 0.53 eV, in 18 cases, and the formation energies by a mean 0.09 eV (5% of their mean size) and at most 0.59 eV, in 20 cases.", "Between the atoms, a larger slab moved those differences in rev-vdW-DF2 by a mean 0.08 eV (4% of their mean size) and at most 0.37 eV, in 9 cases, and the formation energies by a mean 0.05 eV (4% of their mean size) and at most 0.20 eV, in 9 cases.", "With three times the starts, on the same potential, 1 of 119 states and 1 of 15 tops were new or over 0.05 eV lower."], "sites": [{"site_under_the_outermost_atoms_Å": 0.0, "the_guest_lies": "in the site", "formation_energy_eV": {"rev-vdW-DF2": -2.89, "RPBE": -2.3, "BEEF-vdW": -2.63, "r²SCAN+rVV10": -2.82, "range": "0.59 eV, 22% of their mean size", "signs": "agree"}, "energy_over_that_at_4.0_Å_eV": {"rev-vdW-DF2": -2.25, "RPBE": -2.07, "BEEF-vdW": -2.07, "r²SCAN+rVV10": -2.41, "range": "0.34 eV, 15% of their mean size", "signs": "agree"}, "in_rev-vdW-DF2": {"move_off_the_site_Å": 0.69, "height_over_the_clean_face's_outermost_atoms_Å": 0.69, "nearest_neighbours_Å": {"Co": [2.62, 2.62, 2.62, 2.62, 2.62, 2.63, 2.99, 2.99, 2.99]}, "bader_charge_e": 0.03, "largest_move_of_a_film_atom_Å": 0.06, "change_of_the_cell's_moment_μB": -2.2, "it_and_its_neighbours_Å": "Sb 0.00 0.00 0.69; Co 1.27 -2.19 0.00; Co 2.53 0.00 0.00; Co -1.27 -2.19 0.00; Co 1.26 2.19 0.00; Co -2.53 0.00 0.00; Co -1.27 2.19 0.00; Co 0.00 -1.41 -1.94; Co 1.22 0.71 -1.94; Co -1.23 0.71 -1.94"}}, {"site_under_the_outermost_atoms_Å": 1.9, "the_guest_lies": "in the site", "formation_energy_eV": {"rev-vdW-DF2": -0.4, "RPBE": 0.02, "BEEF-vdW": -0.32, "r²SCAN+rVV10": -0.14, "range": "0.42 eV, 191% of their mean size", "signs": "too near zero to tell"}, "energy_over_that_at_4.0_Å_eV": {"rev-vdW-DF2": 0.24, "RPBE": 0.25, "BEEF-vdW": 0.24, "r²SCAN+rVV10": 0.27, "range": "0.03 eV, 12% of their mean size", "signs": "agree"}, "in_rev-vdW-DF2": {"move_off_the_site_Å": 0.05, "height_over_the_clean_face's_outermost_atoms_Å": -1.89, "nearest_neighbours_Å": {"Co": [2.54, 2.54, 2.54, 2.54, 2.54, 2.54, 2.57, 2.57, 2.57, 2.58, 2.58, 2.58]}, "bader_charge_e": 0.3, "largest_move_of_a_film_atom_Å": 0.2, "change_of_the_cell's_moment_μB": -3.4, "it_and_its_neighbours_Å": "Sb 0.00 0.00 -1.89; Co 1.27 -2.20 -1.89; Co -1.27 -2.20 -1.89; Co -2.54 0.00 -1.89; Co 2.54 0.00 -1.89; Co -1.27 2.20 -1.89; Co 1.27 2.20 -1.89; Co -1.29 -0.75 0.19; Co 1.29 -0.75 0.19; Co 0.00 1.49 0.19; Co -1.27 -0.73 -4.02; Co 1.27 -0.73 -4.02; Co 0.00 1.47 -4.02"}}, {"site_under_the_outermost_atoms_Å": 4.0, "the_guest_lies": "in the site", "formation_energy_eV": {"rev-vdW-DF2": -0.64, "RPBE": -0.23, "BEEF-vdW": -0.56, "r²SCAN+rVV10": -0.41, "range": "0.41 eV, 89% of their mean size", "signs": "agree"}, "in_rev-vdW-DF2": {"move_off_the_site_Å": 0.06, "height_over_the_clean_face's_outermost_atoms_Å": -3.91, "nearest_neighbours_Å": {"Co": [2.55, 2.55, 2.55, 2.55, 2.55, 2.55, 2.56, 2.56, 2.56, 2.59, 2.59, 2.59]}, "bader_charge_e": 0.25, "largest_move_of_a_film_atom_Å": 0.17, "change_of_the_cell's_moment_μB": -3.2, "it_and_its_neighbours_Å": "Sb 0.00 0.00 -3.91; Co -1.27 2.20 -3.91; Co -2.55 0.00 -3.91; Co 1.27 2.20 -3.91; Co -1.27 -2.21 -3.91; Co 1.27 -2.20 -3.91; Co 2.55 0.00 -3.91; Co -1.27 0.73 -6.01; Co 1.27 0.73 -6.01; Co 0.00 -1.47 -6.01; Co -1.27 0.73 -1.78; Co 0.00 -1.47 -1.78; Co 1.27 0.73 -1.78"}}], "run_times": ["rev-vdW-DF2 single points on a crystal at several volumes in VASP (2 atoms): 432 s on 16 vCPUs (AMD EPYC).", "RPBE single points on a crystal at several volumes in VASP (2 atoms): 76 s on 16 vCPUs (AMD EPYC).", "BEEF-vdW single points on a crystal at several volumes in VASP (2 atoms): 399 s on 16 vCPUs (AMD EPYC).", "r²SCAN+rVV10 single points on a crystal at several volumes in VASP (2 atoms): 214 s on 16 vCPUs (AMD EPYC).", "a search with the learned potential PET-MAD, 4 runs (54 atoms): 45 to 78 s each on 16 vCPUs (AMD EPYC).", "rev-vdW-DF2 relaxation of a slab in VASP, with the learned potential PET-MAD choosing the steps, 5 runs (54 atoms): 1,982 to 3,134 s each on 16 vCPUs (AMD EPYC, Intel Xeon).", "rev-vdW-DF2 single point on a slab in VASP, with Bader's charges by critic2, 4 runs (54 atoms): 1,948 to 2,831 s each on 16 vCPUs (AMD EPYC, Intel Xeon).", "RPBE, BEEF-vdW and r²SCAN+rVV10 single points on a slab in VASP, 4 runs (54 atoms): 5,284 to 7,925 s each on 16 vCPUs (AMD EPYC, Intel Xeon).", "rev-vdW-DF2 relaxation of a molecule, and its single points in four functionals, in VASP, 2 runs (2 to 4 atoms): 132 to 213 s each on 16 vCPUs (AMD EPYC)."]}